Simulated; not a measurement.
{"material": "amorphous As₁₃Ge₁₂Ga₁₀Te₆₅", "family": "selector and phase-change alloys", "design": {"base": "Te", "second": "Ge", "second_percent": 12, "third": "Ga", "third_percent": 10, "fourth": "As", "fourth_percent": 13}, "nominal_atomic_percent": {"As": 13.0, "Ga": 10.0, "Ge": 12.0, "Te": 65.0}, "method": "One cell of this glass, which learned potentials quenched from the melt and DFT then relaxed. One cell's values scatter about the glass's. The melts were cooled under a load, which was chosen to bring six trial glasses near their measured densities. So fast a quench leaves more disorder than a real glass has, and the composition may really crystallise or unmix. The cells were relaxed in r²SCAN+rVV10 at one k-point, without spin, first by VASP and then more tightly by our DFT code, which moved this cell's atoms by up to 1.34 Å. The density, the neighbours, the spectrum and HSE06's levels are our DFT code's, of the cells as it left them. The moduli, the formation energy and any dielectric constant are VASP's, of the cells as VASP had left them. A cell counts as relaxed if no force is over 0.15 eV/Å. A learned potential proposes how the ions follow a strain or a field, and directions in which it slides are pinned. That can leave one cell's modulus a fifth too high. The moduli are Voigt's averages, an upper bound. Neighbours are counted within 0.4 Å of the sum of their covalent radii but not across four-membered rings, and their means are over the atoms. The mean bond length averages each kind of bond's median. The formation energy is from the elements' crystals and molecules, whose runs had their own cutoff and k-meshes, with no correction. The electrons' responses are plain r²SCAN's. The spectrum is our DFT code's, of independent electrons on a 2×2×2 mesh, with the empty bands raised by HSE06's shift. Tauc's line is fitted where α is 100,000 to 400,000 per cm. The index is at 1550 nm, from that spectrum alone. The index leaves out the defects' absorption, below the Tauc gap or under 0.25 eV in r²SCAN. From that cut up to the foot of the range of Tauc's fit, or to 0.2 eV above the cut if that is higher, ε₂ is capped by a curve of Tauc's form, (1 − cut/E)², which is scaled to meet the spectrum there, so that ε₂ falls to zero with no step. That shape is a choice. The cut, and the share of ε₂ that the cap keeps, are the whole glass's. A nearly gapless cell's index can be a fifth from the others'.", "check_against_measurements": {"summary": "Against measurements on chalcogenide films and glasses, this method's mean error, and its root-mean-square error in a change, were: density 3% low and 4% (32 cases, and 1 with no value); Young's modulus 14% low and 20% (32 cases); index 7% high and 11% (18 cases); dielectric constant κ 4% high and 24% (8 cases, and 2 with no value); Tauc gap 22% low and 29% (27 cases). Over amorphous materials of all sorts, they were 1% high and 2% for 50 bond lengths, and 1% high and 13% for 53 coordination numbers. Between like materials the Tauc gap did no better than predicting no change. There were too few cases to judge dielectric constant κ. No formation energy or thermal conductivity was compared. The check didn't have the cap on the spectrum, or our DFT code's relaxation, spectra and levels, so the errors with those are untested.", "properties": {"density": {"bar": "met", "least_change_taken_as_resolved": "10%"}, "Young's modulus": {"bar": "missed, with an error in a change of 20%, against a bar of 13% and 44% for predicting no change", "least_change_taken_as_resolved": "22%"}, "refractive index": {"bar": "missed, with an error in a change of 11%, against a bar of 3.5% and 22% for predicting no change", "least_change_taken_as_resolved": "13%"}, "mean bond length": {"bar": "missed, with an error in a change of 2.7% among films, against a bar of 2% and 22% for predicting no change", "least_change_taken_as_resolved": "4%"}, "mean coordination number": {"bar": "missed, with an error in a change of 13% (15% among films), against a bar of 10% and 69% for predicting no change", "least_change_taken_as_resolved": "17%"}}, "failed": {"Tauc gap, between like materials": "an error in a change of 29%, against a bar of 9% and 24% for predicting no change"}}, "atoms_in_the_cell": {"As": 14, "Ga": 10, "Ge": 12, "Te": 66}, "density_g_per_cm3": 5.386, "youngs_modulus_gpa": null, "mean_coordination": 2.686, "mean_bond_length_angstrom": 2.652, "formation_energy_ev_per_atom": -0.015, "refractive_index": 3.888, "tauc_gap_ev": 0.793, "bulk_modulus_gpa": null, "shear_modulus_gpa": null, "hse06_gap_between_levels_at_gamma_ev": null, "failures": ["It gave no response to a field. As VASP had left it, its gap in r²SCAN is under 0.25 eV, which is too narrow for a finite field."], "structure_from_the_learned_potential": {"cubic_cell_side_angstrom": 15.01, "positions_angstrom": {"As": [[14.795, 0.084, 2.361], [8.702, 9.185, 9.598], [5.442, 7.37, 11.013], [1.204, 2.729, 4.518], [0.456, 10.381, 9.287], [10.748, 14.295, 3.795], [2.09, 12.255, 9.246], [10.379, 7.28, 6.542], [13.246, 6.606, 3.737], [3.612, 9.063, 10.625], [4.139, 5.348, 7.882], [11.383, 11.015, 11.943], [9.716, 9.95, 0.387], [9.811, 2.309, 6.805]], "Ga": [[10.421, 14.193, 13.577], [1.417, 5.989, 5.58], [6.993, 0.607, 12.648], [12.611, 2.02, 14.992], [3.292, 11.394, 13.824], [0.104, 3.604, 8.726], [9.02, 11.575, 6.39], [0.924, 3.233, 0.897], [3.266, 9.404, 6.226], [6.211, 8.588, 6.319]], "Ge": [[6.176, 8.964, 14.442], [6.824, 1.104, 8.996], [9.033, 6.011, 0.736], [11.242, 1.769, 11.103], [12.518, 7.969, 1.773], [1.715, 1.083, 6.341], [7.707, 2.726, 5.597], [0.307, 10.004, 11.743], [13.537, 14.153, 9.178], [14.754, 4.513, 12.642], [8.254, 14.217, 3.73], [1.643, 12.77, 6.845]], "Te": [[0.977, 12.779, 2.49], [10.78, 9.617, 2.73], [7.072, 1.475, 3.447], [8.654, 9.092, 5.449], [0.771, 11.944, 13.412], [13.559, 11.432, 2.755], [1.077, 10.595, 5.576], [2.247, 2.155, 8.651], [10.26, 0.966, 0.463], [0.247, 5.624, 10.358], [11.123, 8.258, 8.891], [9.262, 6.306, 11.624], [12.729, 2.342, 8.868], [2.262, 5.474, 1.076], [7.13, 7.527, 1.648], [14.12, 14.902, 14.822], [4.368, 11.336, 2.395], [3.541, 14.288, 5.893], [4.279, 13.279, 0.335], [14.768, 6.447, 14.405], [11.427, 6.678, 14.817], [14.645, 14.441, 6.448], [2.185, 1.283, 2.254], [12.256, 3.618, 12.873], [5.629, 2.448, 7.12], [8.982, 11.693, 8.988], [6.919, 12.731, 5.381], [14.445, 4.404, 6.29], [12.957, 8.931, 12.163], [4.596, 8.3, 4.254], [4.568, 2.759, 14.044], [6.577, 6.345, 7.596], [11.865, 5.129, 8.85], [13.554, 3.436, 1.942], [11.325, 12.631, 5.739], [2.291, 7.338, 7.686], [4.457, 0.008, 12.096], [4.138, 5.192, 10.495], [0.662, 7.564, 3.643], [3.286, 4.289, 4.785], [7.15, 1.856, 14.932], [9.177, 0.201, 8.248], [9.134, 9.561, 12.171], [1.376, 2.629, 13.347], [4.943, 10.934, 11.861], [5.323, 14.063, 9.642], [7.55, 10.863, 1.764], [5.05, 6.701, 13.478], [14.295, 9.625, 0.751], [11.358, 1.61, 4.814], [8.399, 4.471, 13.656], [4.519, 3.899, 1.574], [6.924, 2.7, 11.03], [1.964, 8.108, 12.478], [13.17, 11.52, 8.837], [12.555, 14.54, 11.986], [5.115, 10.535, 7.686], [7.871, 5.202, 4.733], [3.666, 9.334, 0.554], [12.591, 8.358, 5.608], [9.382, 4.219, 9.756], [11.409, 11.852, 14.521], [8.357, 13.533, 12.198], [0.86, 14.163, 10.455], [7.79, 13.525, 1.256], [9.778, 4.531, 2.737]]}}, "structure_relaxed_by_dft": {"cubic_cell_side_angstrom": 15.042, "positions_angstrom": {"As": [[14.849, 0.247, 2.257], [8.608, 9.234, 9.772], [5.612, 7.702, 10.741], [1.211, 2.607, 4.475], [0.543, 10.306, 9.137], [10.99, 14.027, 3.826], [2.213, 12.103, 9.118], [10.289, 7.182, 6.65], [13.107, 6.602, 3.782], [3.648, 9.204, 10.574], [4.016, 5.198, 8.213], [11.437, 11.008, 11.988], [9.553, 10.545, 0.693], [9.854, 2.071, 6.837]], "Ga": [[10.394, 14.288, 13.588], [1.389, 5.844, 5.6], [6.972, 0.905, 12.659], [12.606, 1.989, 15.003], [3.055, 11.903, 13.521], [0.048, 3.432, 8.799], [9.052, 11.48, 6.573], [1.051, 3.26, 0.803], [3.258, 9.27, 6.201], [6.17, 8.371, 6.517]], "Ge": [[5.797, 10.036, 14.222], [6.894, 1.048, 9.031], [9.252, 5.669, 0.728], [11.085, 1.902, 11.157], [12.347, 8.128, 1.892], [1.674, 0.874, 6.25], [7.822, 2.328, 5.479], [0.336, 9.927, 11.575], [13.573, 14.178, 9.081], [14.83, 4.38, 12.651], [8.524, 13.934, 3.779], [1.71, 12.572, 6.7]], "Te": [[0.948, 12.941, 2.666], [10.772, 9.944, 2.971], [7.376, 1.144, 3.232], [8.525, 9.037, 5.568], [0.527, 12.281, 12.765], [13.574, 11.534, 2.808], [1.08, 10.388, 5.411], [2.039, 1.702, 8.737], [10.262, 0.921, 0.515], [0.382, 5.462, 10.37], [10.965, 8.218, 8.957], [9.336, 6.235, 11.571], [12.664, 2.36, 8.943], [2.219, 5.62, 0.645], [7.27, 7.162, 1.492], [14.145, 14.907, 14.835], [3.92, 11.717, 2.304], [3.584, 14.186, 5.834], [4.375, 13.819, 14.644], [14.901, 6.342, 14.458], [11.12, 7.248, 14.824], [14.697, 14.197, 6.413], [2.285, 1.323, 2.21], [12.299, 3.712, 12.951], [5.712, 2.178, 6.992], [9.027, 11.713, 9.162], [7.186, 13.054, 5.751], [14.503, 4.227, 6.332], [13.032, 8.909, 12.117], [4.654, 8.098, 4.281], [4.673, 3.747, 14.682], [6.435, 6.008, 7.565], [11.956, 5.181, 8.689], [13.699, 3.404, 1.882], [11.405, 12.368, 5.826], [2.297, 7.203, 7.697], [4.375, 0.24, 12.155], [4.201, 5.538, 10.815], [0.55, 7.413, 3.673], [3.266, 4.164, 4.775], [6.91, 1.962, 14.992], [9.349, 0.168, 8.592], [9.2, 9.572, 12.317], [1.407, 2.503, 13.311], [4.956, 11.115, 11.811], [5.239, 14.156, 9.706], [6.222, 10.324, 3.013], [6.069, 7.545, 13.341], [14.261, 9.627, 0.876], [11.494, 1.297, 4.959], [8.566, 4.327, 13.576], [5.565, 4.971, 1.929], [6.828, 2.843, 10.882], [2.119, 8.229, 12.516], [13.299, 11.526, 8.898], [12.415, 14.636, 11.903], [5.06, 10.45, 7.662], [8.146, 4.856, 4.746], [3.118, 9.905, 0.213], [12.477, 8.306, 5.703], [9.471, 4.301, 9.6], [11.489, 11.968, 14.538], [8.225, 13.744, 12.299], [0.972, 14.128, 10.373], [7.907, 12.492, 1.541], [10.144, 4.349, 2.819]]}}, "structure_as_vasp_had_left_it": {"cubic_cell_side_angstrom": 15.028, "positions_angstrom": {"As": [[14.954, 0.185, 2.252], [8.535, 9.213, 9.544], [5.572, 7.596, 10.683], [1.276, 2.719, 4.524], [0.504, 10.345, 9.29], [10.803, 14.275, 3.854], [2.168, 12.176, 9.223], [10.262, 7.158, 6.527], [13.173, 6.543, 3.748], [3.606, 9.111, 10.585], [4.056, 5.233, 8.004], [11.401, 10.918, 11.861], [9.175, 9.246, 0.719], [9.685, 2.275, 6.818]], "Ga": [[10.468, 13.979, 13.559], [1.37, 5.957, 5.616], [7.069, 0.716, 12.598], [12.611, 1.97, 0.009], [3.075, 11.721, 13.686], [0.067, 3.63, 8.831], [9.002, 11.531, 6.438], [1.098, 3.289, 0.883], [3.185, 9.334, 6.22], [6.125, 8.468, 6.346]], "Ge": [[5.865, 9.88, 14.109], [6.802, 1.128, 9.011], [9.072, 5.651, 0.772], [11.146, 1.911, 11.205], [12.465, 8.101, 1.89], [1.721, 1.121, 6.425], [7.627, 2.584, 5.494], [0.341, 9.925, 11.76], [13.708, 14.254, 9.299], [14.779, 4.515, 12.768], [8.318, 14.168, 3.84], [1.647, 12.745, 6.836]], "Te": [[1.005, 12.819, 2.434], [10.727, 9.778, 2.833], [6.987, 1.296, 3.36], [8.54, 9.079, 5.471], [0.5, 12.044, 13.276], [13.526, 11.609, 2.584], [1.023, 10.58, 5.537], [2.235, 2.219, 8.758], [10.307, 0.695, 0.507], [0.161, 5.653, 10.481], [10.916, 8.133, 8.87], [9.541, 6.218, 11.505], [12.756, 2.298, 8.973], [2.371, 5.577, 0.814], [7.338, 7.435, 1.563], [14.183, 14.935, 14.712], [4.162, 11.551, 2.241], [3.519, 14.336, 5.905], [4.492, 13.407, 0.033], [14.779, 6.382, 14.599], [10.974, 7.309, 14.846], [14.685, 14.454, 6.552], [2.348, 1.321, 2.256], [12.249, 3.715, 13.039], [5.564, 2.379, 7.068], [9.044, 11.686, 9.033], [7.001, 12.989, 5.693], [14.475, 4.267, 6.296], [13.014, 8.814, 12.034], [4.523, 8.236, 4.253], [5.0, 3.273, 14.274], [6.524, 6.128, 7.447], [11.918, 5.145, 8.494], [13.705, 3.283, 1.98], [11.334, 12.48, 5.691], [2.25, 7.266, 7.74], [4.483, 0.141, 12.247], [4.153, 5.422, 10.634], [0.571, 7.504, 3.671], [3.31, 4.335, 4.812], [7.399, 1.833, 14.937], [9.218, 0.24, 8.414], [9.129, 9.494, 12.101], [1.378, 2.594, 13.346], [4.873, 11.072, 11.793], [5.193, 14.212, 9.718], [6.856, 10.722, 2.626], [6.009, 7.359, 13.254], [14.356, 9.625, 0.813], [11.399, 1.537, 4.998], [8.541, 4.369, 13.506], [4.923, 4.341, 1.747], [6.909, 2.823, 10.959], [2.148, 8.109, 12.631], [13.3, 11.616, 8.943], [12.556, 14.643, 12.029], [5.036, 10.412, 7.738], [7.928, 5.072, 4.667], [3.257, 9.529, 0.161], [12.544, 8.206, 5.682], [9.515, 4.163, 9.619], [11.334, 11.622, 14.383], [8.342, 13.589, 12.157], [1.05, 14.148, 10.463], [8.171, 12.869, 1.536], [9.934, 4.225, 2.747]]}}, "notes_on_the_results": {"why_null": "Values of hse06_gap_between_levels_at_gamma_ev, youngs_modulus_gpa, bulk_modulus_gpa and shear_modulus_gpa that aren't known to be sound are left out."}, "run_times": ["melt and quench on a learned NEP in LAMMPS, and an anneal on PET-MAD-S 1.6, 6 runs (98 to 102 atoms): 662 to 823 s each on 4 vCPUs (Intel Xeon).", "r²SCAN+rVV10 relaxation in our DFT code, 6 runs (98 to 102 atoms): 81 to 333 s each on 8 vCPUs (AMD EPYC).", "r²SCAN optical spectrum and HSE06 levels in our DFT code, 6 runs (98 to 102 atoms): 122 to 185 s each on 16 vCPUs (AMD EPYC, Intel Xeon)."]}